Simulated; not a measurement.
{"formula": "KAg7Br12", "space_group": "Im-3", "property": "magnetic ground state among collinear orders", "method": {"name": "r²SCAN+rVV10", "program": "dft", "known_error": "On oxides and halides that come out as metals without a U in our tests, it told rightly whether a magnet has a net moment or is an antiferromagnet in 25 of 44, and gave moments to 32 of 38 that have no magnetic order. Its competing phases and elements may have used any of our builds. Put on one zero, their energies agreed within 0.13 meV per atom in nine of ten, but about one magnetic run in fifty ended in another state."}, "notes": ["The moments are spins alone, and a site's is that within a sphere whose radius is about 0.4 of its atom's shortest bond.", "A label such as Ag1 counts that element's sites, in the structure's order.", "The polarisation is averaged over about 0.1 eV.", "Without a U, r²SCAN+rVV10 can turn an insulating oxide or halide with moments into a metal.", "r²SCAN+rVV10 can give a metal moments that are too large, or that the real one lacks, and can choose the wrong order."], "caution": "Some of these results are doubtful; see the notes after them.", "structure": {"cell": {"a": 10.218}, "sites": [["K", "2a", 0, 0, 0], ["Ag", "6b", 0, 0.5, 0.5], ["Ag", "8c", 0.25, 0.25, 0.25], ["Br", "24g", 0, 0.1796, 0.3109]], "relaxed_in": "r²SCAN+rVV10", "starting_structure": "a calculated one from the Alexandria database"}, "values": {"magnetic_order": "ferromagnetic", "kind_of_order_is_decided_in_this_method": false, "net_moment_μB_per_formula_unit": 1.09, "magnetisation_T": 0.024, "site_moments_μB": {"Ag1": 0.09, "Br": 0.05}, "spin_polarisation_at_fermi_level_percent": 0, "list_of_orders": [{"order": "parallel spins", "energy_meV_per_magnetic_atom": 0}, {"order": "no moments", "energy_meV_per_magnetic_atom": 3.7}]}, "ground_state": {"method": "r²SCAN+rVV10", "program": "dft", "energy_above_hull_meV_per_atom": 16}, "notes_on_the_results": {"notes": ["By their coarse meshes of k-points, the list's energies can be several meV off.", "The magnetic order is undecided, since the lowest states are too close to rank with confidence. One of them has no moments, and the values are for another.", "This is the lowest state found from eight collinear starts. The list's distances and energies, per magnetic atom, are from rougher runs with fewer k-points, on the structure relaxed from parallel spins. With the full k-points, and relaxed only where that promised a gain, the best other state lies 2.0 meV per magnetic atom higher. The atoms that count as magnetic here are 3/7 of the Ag.", "It isn't a half-metal: the majority spin has a gap of 2.30 eV, but the Fermi level lies 0.24 eV below it."]}}